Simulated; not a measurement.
{"formula": "UCu4Au", "space_group": "F-43m", "property": "plasma frequency and Fermi velocity", "method": {"name": "r²SCAN", "program": "The DFT code and BoltzTraP2 26.3.1", "known_error": "In our tests on 28 metals, its plasma frequencies missed the measured ones by 13% in the median and were mostly too high, most of all in the magnets Fe and FeSn, at 1.7 and 2.6 times the measured."}, "notes": ["BoltzTraP2 interpolated the bands from 2128 irreducible k-points. The sums over the Fermi surface are at 300 K, without spin–orbit coupling, averaged over magnetic domains. The plasma frequency is Drude's, unscreened. All electrons are taken to have one mean free path λ, which isn't calculated. Correlations that make electrons heavier are left out.", "In reality an actinide's 5f bands are much changed by spin–orbit coupling and by correlation, which are left out, so these figures are only a rough guide wherever those bands reach the Fermi level.", "These are the figures of the magnetic order that is given, and can change much with that order.", "The remaining notes are on the crystal's structure and ground state.", "A partly filled 5f shell has several states in r²SCAN, and a calculation can end in one that is up to 0.1 eV per atom above the lowest, with another gap and another ranking of the magnetic orders. In our tests, r²SCAN's volumes for metals with moments on uranium ran from 4% too small to 7% too large.", "DFT can miss strong correlation in the 5f bands of uranium, so the real states at the Fermi level may be quite different.", "r²SCAN can give a metal moments that are too large, or that the real one lacks, and can choose the wrong order."], "caution": "The crystal's structure or ground state is in some doubt; see the notes after the results.", "values": {"plasma_frequency_eV": 1.43, "rms_fermi_velocity_1e5_m_per_s": 1.6, "resistivity_times_mean_free_path_1e-16_ohm_m2": 44.5}, "structure": {"cell": {"a": 7.128}, "sites": [["U", "4a", 0, 0, 0], ["Cu", "16e", 0.6237, 0.6237, 0.6237], ["Au", "4c", 0.25, 0.25, 0.25]], "relaxed_in": "r²SCAN", "starting_structure": "a calculated one from the Materials Project"}, "ground_state": {"method": "r²SCAN", "program": "dft", "energy_above_hull_meV_per_atom": 0, "magnetic_order": "antiferromagnetic"}, "notes_on_the_results": {"notes": ["On their own k-mesh, these sums have 0.46 states per eV and atom at the Fermi level.", "The remaining notes are on the crystal's structure and ground state.", "The ground state's moments on uranium are the spins alone, without the orbital moments that spin–orbit coupling brings. The real moments on uranium, and their order, may be quite different, and in many such metals they vanish.", "In its magnetic order, a distortion strains the crystal by up to 0.7% and shifts atoms by up to 0.02 Å, which is averaged out in the structure that is given."]}, "run_times": {"this_property": ["r²SCAN single point with band energies, 16 runs (12 atoms, 500 k-points, spin-polarised): from 51 s (bands at 58 k-points) to 3.8 min (bands at 320 k-points) on 16 vCPUs (AMD EPYC), summing to 33 min.", "BoltzTraP2, band interpolation and Boltzmann transport, 5 runs (12 atoms, 14 bands): from 4 s (58 irreducible k-points) to 25 s (2,128 irreducible k-points) on 4 vCPUs (AMD EPYC), summing to 47 s.", "Together these used 8.8 vCPU-hours."]}}